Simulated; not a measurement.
{"formula": "AgI", "space_group": "P4/nmm", "property": "band gap", "method": {"name": "HSE06, without phonons or spin–orbit coupling, but for the values that name the coupling", "program": "dft", "known_error": "In our tests on 80 compounds of Cu or Ag, HSE06 missed the measured gap by 0.35 eV on average, and was usually too narrow."}, "notes": ["The change that spin–orbit coupling makes to the gap is from HSE06 made self-consistent with it."], "structure": {"origin_choice": 2, "cell": {"a": 4.394, "c": 6.44}, "sites": [["Ag", "2a", 0.75, 0.25, 0], ["I", "2c", 0.25, 0.25, 0.2912]], "relaxed_in": "r²SCAN+rVV10", "starting_structure": "a calculated one from the Materials Project"}, "values": {"band_gap_eV": 2.38, "gap_type": "direct", "valence_top_at": "Γ", "conduction_bottom_at": "Γ", "least_direct_gap_eV": 2.38, "band_gap_with_spin_orbit_eV": 2.06, "least_direct_gap_with_spin_orbit_eV": 2.06}, "measured": ["Measured on AgI (P63mc): band gap 2.8 eV.", "Measured on AgI (wurtzite, P63mc): band gap 2.8 eV (300 K).", "Measured on AgI (phase not stated): band gap 2.8 eV (298 K).", "Measured on AgI (phase not stated): band gap 2.8 eV (direct)."], "ground_state": {"method": "r²SCAN+rVV10", "program": "dft", "energy_above_hull_meV_per_atom": 0, "band_gap_eV": 1.72, "band_gap_with_spin_orbit_eV": 1.46, "magnetic_order": "none"}, "run_times": {"this_property": ["HSE06 single point, 2 runs (4 atoms): 7 s (32 k-points) and 8 s (72 k-points) on 16 vCPUs (AMD EPYC).", "HSE06+SOC single point (4 atoms, 32 k-points): 22 s on 16 vCPUs (AMD EPYC).", "Together these used 9.9 vCPU-minutes."]}}